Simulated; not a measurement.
{"formula": "Ba4InGe3", "space_group": "Pmm2", "property": "electric field gradients and quadrupole couplings", "method": {"name": "r²SCAN", "program": "dft", "known_error": "These runs use the DFT code's usual PAW data, as the ground state did."}, "notes": ["The gradients are for atoms at rest. Vzz is the tensor's principal value of largest size. A coupling is the size of eQVzz/h, for the isotope's tabulated quadrupole moment Q (Stone, IAEA, INDC(NDS)-0833, 2021). A site's number counts its element's sites in the structure's order.", "Spin–orbit coupling is left out, which can move the gradients at and beside In. In our tests it moved some heavy elements' by next to nothing, and Bi's in Bi₂Se₃ by over half.", "The gradients are those of the magnetic state, whose order, uneven filling of the orbitals or slight distortion can give a site a gradient or an asymmetry that the structure's symmetry forbids. Where it makes a site's atoms differ, the largest is given. An NQR line leaves out the hyperfine field of that order, which would split it."], "caution": "Some of these results are doubtful; see the notes after them.", "values": {"sites": {"Ba1": {"Vzz_1e21_V_per_m2": 2.84, "asymmetry": 0.27, "isotope": "137Ba", "quadrupole_coupling_size_MHz": 16.2, "highest_NQR_line_MHz": 8.19}, "Ba2": {"Vzz_1e21_V_per_m2": -3.13, "asymmetry": 0.88, "isotope": "137Ba", "quadrupole_coupling_size_MHz": 17.8, "highest_NQR_line_MHz": 10.0}, "Ba3": {"Vzz_1e21_V_per_m2": 1.64, "asymmetry": 0.69, "isotope": "137Ba", "quadrupole_coupling_size_MHz": 9.33, "highest_NQR_line_MHz": 5.03}, "Ba4": {"Vzz_1e21_V_per_m2": -1.67, "asymmetry": 0.12, "isotope": "137Ba", "quadrupole_coupling_size_MHz": 9.51, "highest_NQR_line_MHz": 4.77}, "In": {"Vzz_1e21_V_per_m2": -5.55, "asymmetry": 0.38, "Vzz_axis": "along c", "isotope": "115In", "quadrupole_coupling_size_MHz": 104, "highest_NQR_line_MHz": 17.1}, "Ge1": {"Vzz_1e21_V_per_m2": -12.4, "asymmetry": 0.88, "isotope": "73Ge", "quadrupole_coupling_size_MHz": 58.9, "highest_NQR_line_MHz": 9.16}, "Ge2": {"Vzz_1e21_V_per_m2": -4.63, "asymmetry": 0.68, "isotope": "73Ge", "quadrupole_coupling_size_MHz": 21.9, "highest_NQR_line_MHz": 3.52}, "Ge3": {"Vzz_1e21_V_per_m2": -13.1, "asymmetry": 0.76, "isotope": "73Ge", "quadrupole_coupling_size_MHz": 62.1, "highest_NQR_line_MHz": 9.86}}}, "structure": {"cell": {"a": 4.454, "b": 5.11, "c": 12.393}, "sites": [["Ba", "1a", 0, 0, 0], ["Ba", "1b", 0, 0.5, 0.4794], ["Ba", "1c", 0.5, 0, 0.2607], ["Ba", "1d", 0.5, 0.5, 0.7686], ["In", "1a", 0, 0, 0.6877], ["Ge", "1b", 0, 0.5, 0.1908], ["Ge", "1c", 0.5, 0, 0.5521], ["Ge", "1d", 0.5, 0.5, 0.0664]], "relaxed_in": "r²SCAN", "starting_structure": "a calculated one from the Alexandria database"}, "ground_state": {"method": "r²SCAN", "program": "dft", "energy_above_hull_meV_per_atom": 18, "magnetic_order": "ferromagnetic", "kind_of_order_is_decided_in_this_method": false}, "notes_on_the_results": {"notes": ["By Löwdin's projections in the DFT code, In's p orbital along the axis of Vzz holds 0.81 electrons, and the two across it 0.69 each on average. These counts move charge from anions to cations, so they compare only between sites with like neighbours, and to about 0.03 electron. In our tests an imbalance of under 0.2 electron followed the gradient poorly.", "At Ba1, Ba2, Ba3, Ba4, Ge1, Ge2 and Ge3, a coarser mesh of k-points may change the gradient by up to a quarter, or by 0.04 × 10²¹ V/m² where it is small.", "Where the asymmetry is near 1, Vzz's sign and axis say little.", "The remaining notes are on the crystal's structure and ground state.", "The magnetic order is undecided, since no order with opposed spins was tried. DFT often gives a metal weak moments that the real one lacks, so this one's may not be real."]}, "run_times": {"this_property": ["r²SCAN single point with electric field gradients (8 atoms, 1,400 k-points, spin-polarised): 2.1 min on 16 vCPUs (Intel Xeon).", "r²SCAN single point with electric field gradients on a coarser k-mesh as a check (8 atoms, 704 k-points, spin-polarised): 94 s on 16 vCPUs (Intel Xeon).", "r²SCAN single point, 2 runs (8 atoms, 324 k-points, spin-polarised): 52 to 60 s each on 16 vCPUs (AMD EPYC).", "Together these used 89 vCPU-minutes."]}}